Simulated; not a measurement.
{"formula": "SrC4O4·3H2O", "space_group": "P-1", "property": "Bader charges", "method": {"name": "r²SCAN+rVV10, with Bader's analysis of the density", "program": "our DFT code", "known_error": "In our tests on over 100 crystals, our DFT code's and VASP's mean charges of an element differed by 0.01 e in the median, and by about 0.3 e at most, in perchlorates, where our DFT code's match a calculation with all the electrons."}, "notes": ["A Bader charge is not an oxidation state: in a salt it's usually smaller, and in an alloy it also counts how the atoms share the space.", "Our own script averages the atoms' charges, and gives any maximum of the density on a bond between two like atoms of a non-metal or metalloid to those atoms.", "The remaining notes are on the crystal's structure and ground state.", "The gap in r²SCAN+rVV10 is typically 20 to 30% too narrow, by our tests."], "values": {"mean_charges_e": {"Sr": 1.72, "H": 0.63, "C": 0.87, "O": -1.28}, "mean_basin_volumes_Å3": {"Sr": 16.9, "H": 1.8, "C": 7.1, "O": 17.0}}, "structure": {"cell": {"a": 6.571, "b": 7.973, "c": 8.1, "alpha": 117.95, "beta": 95.48, "gamma": 104.98}, "sites": [["Sr", "2i", 0.0623, 0.2204, 0.3065], ["H", "2i", 0.207, 0.9134, 0.4705], ["H", "2i", 0.3147, 0.9342, 0.0548], ["H", "2i", 0.3535, 0.1058, 0.0073], ["H", "2i", 0.3694, 0.0465, 0.6779], ["H", "2i", 0.4796, 0.8018, 0.5415], ["H", "2i", 0.4931, 0.6099, 0.3769], ["C", "2i", 0.102, 0.3126, 0.8317], ["C", "2i", 0.1734, 0.4826, 0.7977], ["C", "2i", 0.2397, 0.444, 0.031], ["C", "2i", 0.3151, 0.609, 0.9937], ["O", "2i", 0.0256, 0.866, 0.2644], ["O", "2i", 0.128, 0.5107, 0.6611], ["O", "2i", 0.2395, 0.0113, 0.0228], ["O", "2i", 0.2714, 0.4233, 0.1737], ["O", "2i", 0.2739, 0.9086, 0.5814], ["O", "2i", 0.4168, 0.2695, 0.5006], ["O", "2i", 0.4448, 0.7889, 0.0906]], "relaxed_in": "r²SCAN+rVV10", "starting_structure": "a calculated one from the Materials Cloud three-dimensional crystals database, as copied in the data set Massive Atomic Diversity"}, "ground_state": {"method": "r²SCAN+rVV10", "program": "our DFT code", "energy_above_hull_meV_per_atom": 165, "magnetic_order": "none"}, "notes_on_the_results": {"notes": ["The remaining notes are on the crystal's structure and ground state.", "Another structure of this formula, in space group P2_1, lies 45 meV per atom below the crystal."]}, "run_times": {"this_property": ["Our DFT code, r²SCAN+rVV10 single point with Bader charges (36 atoms, 120 k-points): 22 s on 16 vCPUs (AMD EPYC)."]}}